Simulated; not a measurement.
{"material": "amorphous SiO₂/largely crystalline HfO₂ with an oxide layer of 75% Tm and 25% Po", "family": "dipole layers between amorphous silica and largely crystalline hafnia", "design": {"dopant": "Po", "codopant": "Tm", "share": 75}, "added_cations_1e14_per_cm2": {"Po": 1.81, "Tm": 5.44}, "method": "Learned potentials made this structure. NEP89 quenched the two films, and PET-MAD relaxed them, and then, with every mass set to 25 u, melted the middle of the stack at 5000 K, held it at 3200 K for 4.5 ps, cooled it to 1400 K in 9 ps and then to 100 K, and relaxed it. r²SCAN in our DFT code at 500 eV (PAW, Γ point, dipole correction) then relaxed it for up to 12 steps, towards 0.12 eV/Å. Atoms tagged 0 stayed where the potentials put them, and those tagged 2 moved as one body. The undoped stacks' and crystalline oxides' values were calculated beforehand in our DFT code, with the same PAW files. A threshold shift is the vacuum step of a blank, which is the same stack with a layer of HfO₂, less this stack's. The learned potential is poor for open 4f shells, so it melted Lu in place of Tm, and only the DFT relaxation tells the two apart. There Tm is trivalent, with its 4f electrons held in the core, so their levels are left out of the gap.", "check_against_measurements": "This method missed its check: for six elements, differences between mean shifts were 0.32 V off, where 0.25 was allowed and predicting no change gives 0.44. That supports a large change's direction, and not its size. The other quantities are unchecked. No measured shift was compared for Po. No measured shift was compared for Tm.", "limits": "There is no silicon channel, gate metal or fixed charge, and the layer was put at the interface by hand. The potentials have no explicit long-range electrostatics. PET-MAD's energies favour large dipoles more than r²SCAN's do, so it probably exaggerates differences between layers. The slab's free faces can set its gap. The melt's height is fixed by an assumed volume for each oxide, which the added thickness mostly repeats.", "note": "This is one small glass. Its step scatters from glass to glass by 0.6 to 1.2 V, depending on the layer, so only the mean of many is a prediction. A state's shares are as our DFT code divides it among the atoms, and another division would give other shares.", "caution": "Some of these results are doubtful; see the notes after them.", "zero_of_the_shifts": "The blank only adds HfO₂ to HfO₂, which should shift nothing, yet its vacuum step lies 0.26 ± 0.05 V from that of the stack with no layer, for an unknown cause. So the zero of these shifts is unsure by about that much, and those from the blank were mostly more negative than the measured ones.", "threshold_shift_of_all_cells_V": {"mean": -0.529, "standard_error": 0.073, "cells": 125, "mean_from_the_stack_with_no_layer": -0.262}, "r2SCAN": {"vacuum_step_hafnia_less_silica_eV": -1.608, "slab_gap_eV": 3.493, "highest_filled_state_shares": {"O": 0.95, "Si": 0.0, "Hf": 0.03, "Tm": 0.01, "Po": 0.0}, "lowest_empty_state_shares": {"O": 0.47, "Si": 0.01, "Hf": 0.03, "Tm": 0.06, "Po": 0.42}, "threshold_shift_V": 0.194, "largest_force_left_eV_per_angstrom": 0.309, "dopants": {"Po": {"effective_coordination_number": 3.15, "oxygen_bond_angstrom": 2.029, "share_of_its_oxygens_on_Si": 0.14, "share_of_its_oxygens_on_Hf": 0.71}, "Tm": {"effective_coordination_number": 5.16, "oxygen_bond_angstrom": 2.217, "share_of_its_oxygens_on_Si": 0.3, "share_of_its_oxygens_on_Hf": 0.74}}, "Si_O_Si_bridges": 44, "oxygens_on_one_Si": 8, "O_O_bonds": 0}, "structure_from_the_learned_potentials": {"cell_angstrom": [10.5, 10.5, 29.0], "elements": "O O O O O Si Si O Si Si Si O Si Si O O O Si O Si Si O O Si Si Si O O O O O Si O O O O O O O O Si O O O Si O O O O O O O O Si O O O Si Si O Si Si Si O Si O Si O O O O O Hf O O O Hf O Hf O O O O O O O Hf O O O Hf Hf O O O O Hf O O O O O O Hf Hf O Hf O Hf O O Hf O O Hf Hf O O Hf O Hf O Hf O Hf O Hf O O Hf O Hf O O Hf O O O O O O O Hf Hf Tm Tm Po O Tm O O O Po O O Tm O O O O O Tm O O Tm", "tags": "101011000000111100101101001100010011001110100001010111001011010010110110211222221212112212212221212111111112222111222112211211122212121221211211111111111111111111111", "positions_angstrom": [[0.117, 8.092, 11.326], [6.463, 9.793, 5.172], [8.482, 1.329, 17.819], [7.145, 3.904, 5.553], [5.302, 2.994, 10.846], [9.262, 0.815, 8.894], [5.062, 9.721, 6.01], [4.737, 3.018, 6.096], [2.286, 0.317, 6.09], [1.471, 7.931, 7.359], [6.609, 5.971, 8.445], [3.157, 4.156, 7.826], [2.84, 5.509, 11.983], [9.706, 8.55, 12.609], [1.273, 8.287, 8.971], [4.801, 6.208, 16.479], [5.326, 6.929, 8.071], [5.747, 4.28, 6.288], [1.572, 5.383, 13.008], [3.699, 2.698, 7.286], [0.543, 9.129, 10.153], [4.019, 4.622, 12.748], [3.79, 0.089, 5.454], [7.964, 5.54, 10.916], [8.681, 3.822, 6.121], [6.807, 9.943, 8.439], [9.735, 9.926, 9.58], [4.359, 9.367, 12.752], [4.597, 8.189, 5.9], [6.177, 4.528, 7.838], [0.676, 4.201, 8.465], [4.17, 2.168, 10.096], [8.748, 3.639, 7.741], [8.982, 10.395, 5.233], [8.367, 7.114, 10.833], [6.637, 5.621, 9.995], [1.889, 9.407, 6.801], [8.011, 6.479, 7.724], [9.744, 2.174, 9.648], [7.623, 0.802, 8.843], [2.196, 4.143, 9.194], [4.516, 2.015, 8.505], [2.454, 0.614, 13.179], [9.978, 0.842, 7.449], [9.97, 1.032, 5.833], [5.452, 10.163, 7.549], [8.366, 7.775, 5.41], [2.618, 2.777, 10.002], [2.732, 6.909, 7.106], [1.299, 10.326, 10.996], [0.962, 0.732, 5.226], [0.078, 1.671, 12.667], [4.045, 0.779, 10.98], [0.99, 0.34, 12.527], [9.45, 2.54, 5.474], [2.49, 1.681, 6.963], [6.155, 7.705, 11.968], [7.912, 9.303, 5.751], [7.352, 8.359, 11.109], [6.708, 9.06, 9.801], [9.066, 6.73, 6.465], [4.697, 7.792, 12.724], [4.341, 6.862, 6.761], [4.889, 5.607, 5.856], [3.963, 0.411, 12.556], [9.337, 5.275, 5.783], [9.716, 3.686, 9.033], [8.294, 9.261, 12.1], [0.046, 7.358, 6.795], [2.426, 5.245, 10.39], [9.13, 4.635, 10.223], [7.828, 9.237, 7.385], [9.572, 9.427, 22.288], [4.1, 9.794, 15.688], [3.76, 2.408, 20.111], [0.185, 0.678, 22.009], [6.904, 7.677, 23.379], [5.752, 2.427, 23.818], [4.313, 2.425, 22.299], [2.944, 9.419, 23.761], [2.131, 8.393, 17.704], [0.5, 5.928, 23.824], [8.651, 4.969, 15.106], [5.753, 5.931, 23.818], [6.618, 2.282, 19.723], [9.257, 2.412, 20.109], [6.904, 4.178, 23.384], [2.943, 5.922, 23.772], [4.14, 9.546, 20.187], [0.186, 4.176, 22.012], [9.569, 2.428, 22.291], [2.998, 7.823, 19.664], [2.907, 0.676, 21.813], [5.433, 4.175, 22.002], [2.944, 2.418, 23.777], [6.538, 4.123, 17.804], [9.571, 5.928, 22.287], [4.877, 1.381, 13.534], [0.5, 2.425, 23.828], [3.43, 3.009, 15.572], [6.023, 1.947, 16.455], [3.944, 1.024, 17.895], [2.55, 6.973, 15.149], [3.695, 8.006, 16.37], [0.12, 5.569, 18.268], [5.093, 7.105, 14.127], [7.541, 3.539, 16.021], [5.434, 7.674, 21.993], [4.315, 5.924, 22.298], [2.91, 7.663, 21.813], [8.191, 2.431, 23.756], [5.261, 5.841, 18.368], [1.737, 6.147, 19.416], [6.905, 5.98, 19.496], [1.652, 7.673, 23.398], [1.651, 4.172, 23.404], [8.16, 4.177, 21.799], [0.682, 5.391, 16.444], [5.174, 2.532, 18.351], [8.16, 0.682, 21.799], [6.901, 0.678, 23.382], [9.364, 5.667, 20.126], [8.063, 0.758, 19.65], [8.191, 9.428, 23.749], [2.684, 4.335, 19.77], [4.123, 5.929, 20.178], [2.864, 0.522, 19.62], [2.908, 4.165, 21.82], [0.501, 9.425, 23.825], [4.317, 9.424, 22.29], [9.384, 9.606, 20.059], [1.653, 0.673, 23.4], [9.063, 4.147, 17.9], [0.188, 7.678, 22.004], [7.97, 4.144, 19.602], [5.753, 9.427, 23.812], [8.192, 5.931, 23.751], [1.149, 0.744, 18.456], [8.162, 7.675, 21.796], [7.323, 9.498, 18.509], [9.897, 7.489, 18.307], [5.431, 0.677, 21.997], [0.406, 9.279, 18.398], [4.336, 1.3, 15.585], [3.898, 5.036, 14.944], [5.887, 3.45, 12.763], [9.593, 3.2, 13.713], [7.53, 5.018, 12.384], [0.624, 6.356, 14.628], [9.8, 9.723, 16.729], [9.629, 2.537, 15.64], [1.088, 3.708, 18.84], [7.806, 9.801, 16.506], [7.487, 7.864, 16.019], [9.391, 7.368, 13.665], [7.268, 6.462, 14.346], [4.527, 7.738, 18.335], [1.635, 9.308, 20.042], [6.091, 4.457, 14.862], [7.692, 2.551, 13.93], [3.485, 7.03, 11.961], [8.23, 7.664, 19.601], [0.157, 9.674, 13.328], [4.007, 4.203, 18.27], [10.376, 2.311, 17.704]]}, "structure_after_r2SCAN": {"cell_angstrom": [10.5, 10.5, 29.0], "elements": "O O O O O Si Si O Si Si Si O Si Si O O O Si O Si Si O O Si Si Si O O O O O Si O O O O O O O O Si O O O Si O O O O O O O O Si O O O Si Si O Si Si Si O Si O Si O O O O O Hf O O O Hf O Hf O O O O O O O Hf O O O Hf Hf O O O O Hf O O O O O O Hf Hf O Hf O Hf O O Hf O O Hf Hf O O Hf O Hf O Hf O Hf O Hf O O Hf O Hf O O Hf O O O O O O O Hf Hf Tm Tm Po O Tm O O O Po O O Tm O O O O O Tm O O Tm", "tags": "101011000000111100101101001100010011001110100001010111001011010010110110211222221212112212212221212111111112222111222112211211122212121221211211111111111111111111111", "positions_angstrom": [[0.172, 8.19, 11.349], [6.463, 9.793, 5.172], [8.509, 1.737, 17.289], [7.145, 3.904, 5.553], [5.27, 3.152, 10.754], [9.262, 0.818, 8.891], [5.062, 9.721, 6.01], [4.737, 3.018, 6.096], [2.286, 0.317, 6.09], [1.471, 7.931, 7.359], [6.609, 5.971, 8.445], [3.157, 4.156, 7.826], [2.907, 5.614, 11.861], [9.715, 8.746, 12.554], [1.284, 8.276, 8.966], [4.874, 6.194, 16.095], [5.326, 6.929, 8.071], [5.747, 4.28, 6.288], [1.599, 5.439, 12.832], [3.699, 2.698, 7.286], [0.591, 9.169, 10.12], [4.065, 4.746, 12.659], [3.79, 0.089, 5.454], [8.04, 5.617, 10.845], [8.681, 3.822, 6.121], [6.807, 9.943, 8.439], [9.754, 9.933, 9.569], [4.55, 9.497, 12.438], [4.597, 8.189, 5.9], [6.177, 4.528, 7.838], [0.676, 4.201, 8.465], [4.158, 2.277, 10.053], [8.748, 3.639, 7.741], [8.982, 10.395, 5.233], [8.45, 7.185, 10.713], [6.675, 5.654, 9.993], [1.889, 9.407, 6.801], [8.011, 6.479, 7.724], [9.729, 2.182, 9.647], [7.626, 0.794, 8.856], [2.196, 4.194, 9.165], [4.516, 2.015, 8.505], [2.548, 0.621, 13.077], [9.978, 0.842, 7.449], [9.97, 1.032, 5.833], [5.452, 10.163, 7.549], [8.366, 7.775, 5.41], [2.598, 2.853, 10.003], [2.732, 6.909, 7.106], [1.377, 10.385, 10.887], [0.962, 0.732, 5.226], [0.312, 1.912, 12.418], [4.052, 0.87, 10.848], [1.075, 0.492, 12.386], [9.45, 2.54, 5.474], [2.49, 1.681, 6.963], [6.283, 7.65, 11.966], [7.912, 9.303, 5.751], [7.403, 8.386, 11.048], [6.664, 9.049, 9.781], [9.066, 6.73, 6.465], [4.769, 7.928, 12.577], [4.341, 6.862, 6.761], [4.889, 5.607, 5.856], [4.044, 0.509, 12.406], [9.337, 5.275, 5.783], [9.727, 3.683, 9.014], [8.298, 9.38, 11.978], [0.046, 7.358, 6.795], [2.487, 5.354, 10.279], [9.187, 4.67, 10.193], [7.828, 9.237, 7.385], [9.728, 9.626, 21.806], [4.208, 9.93, 15.303], [3.927, 2.589, 19.674], [0.341, 0.876, 21.526], [7.06, 7.876, 22.897], [5.909, 2.626, 23.336], [4.469, 2.624, 21.816], [3.1, 9.618, 23.279], [2.318, 8.577, 17.256], [0.656, 6.127, 23.342], [8.752, 5.08, 14.841], [5.909, 6.13, 23.336], [6.792, 2.437, 19.384], [9.463, 2.608, 19.631], [7.061, 4.377, 22.902], [3.099, 6.121, 23.29], [4.28, 9.733, 19.703], [0.342, 4.374, 21.53], [9.726, 2.626, 21.809], [3.177, 8.015, 19.156], [3.063, 0.875, 21.331], [5.589, 4.374, 21.52], [3.1, 2.617, 23.295], [6.715, 4.237, 17.494], [9.727, 6.126, 21.805], [4.957, 1.52, 13.325], [0.657, 2.624, 23.346], [3.198, 2.967, 15.301], [6.048, 2.109, 16.104], [4.077, 1.164, 17.524], [2.564, 7.067, 14.859], [3.922, 8.068, 15.865], [0.301, 5.732, 17.874], [5.095, 7.478, 14.08], [7.716, 3.551, 15.74], [5.59, 7.872, 21.511], [4.472, 6.122, 21.816], [3.066, 7.862, 21.33], [8.348, 2.63, 23.274], [5.432, 5.994, 17.959], [1.929, 6.32, 18.955], [7.097, 6.185, 19.043], [1.809, 7.872, 22.915], [1.807, 4.371, 22.922], [8.317, 4.376, 21.317], [0.959, 5.305, 16.095], [5.346, 2.673, 18.014], [8.316, 0.88, 21.317], [7.057, 0.877, 22.9], [9.54, 5.889, 19.662], [8.272, 1.001, 19.156], [8.348, 9.627, 23.267], [2.86, 4.506, 19.306], [4.299, 6.112, 19.705], [2.968, 0.69, 19.195], [3.064, 4.364, 21.338], [0.658, 9.624, 23.343], [4.474, 9.623, 21.808], [9.549, 9.798, 19.557], [1.809, 0.872, 22.918], [9.246, 4.35, 17.487], [0.345, 7.877, 21.521], [8.143, 4.341, 19.163], [5.909, 9.626, 23.329], [8.349, 6.13, 23.269], [1.287, 0.918, 17.983], [8.319, 7.874, 21.314], [7.418, 9.799, 18.083], [10.073, 7.645, 17.766], [5.587, 0.876, 21.514], [0.596, 9.444, 17.899], [4.323, 1.386, 15.362], [3.699, 4.964, 14.82], [5.968, 3.512, 12.662], [9.668, 3.377, 13.345], [7.649, 5.104, 12.314], [0.62, 6.456, 14.407], [9.849, 9.98, 16.361], [9.886, 2.698, 15.194], [1.236, 3.863, 18.49], [7.857, 9.934, 16.105], [7.515, 7.98, 15.87], [9.362, 7.583, 13.606], [7.238, 6.513, 14.201], [4.728, 7.899, 17.845], [1.773, 9.473, 19.577], [6.156, 4.497, 14.653], [7.829, 2.59, 13.664], [3.567, 7.132, 11.842], [8.398, 7.877, 19.089], [0.112, 9.941, 13.213], [4.174, 4.328, 17.807], [10.581, 2.537, 17.223]]}, "notes_on_the_results": {"known_limit": "Where our DFT code holds a lanthanide's 4f shell in the core, it uses pslibrary's PAW files with an added f projector. That projector was set by agreement with VASP, so a repeat in VASP isn't wholly independent. "}, "run_times": ["melt and quench of 2 cells with the learned potential PET-MAD, 64 runs (165 atoms): 2,279 to 7,648 s each on 4 vCPUs (AMD EPYC, Intel Xeon).", "r²SCAN relaxation in our DFT code, 127 runs (165 atoms): 363 to 1,879 s each on 16 vCPUs (AMD EPYC, Intel Xeon).", "HSE06 single point in our DFT code, 4 runs (165 atoms): 775 to 1,304 s each on 16 vCPUs (AMD EPYC, Intel Xeon)."]}